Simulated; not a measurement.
{"formula": "CaNi2Ga5", "space_group": "Immm", "property": "plasma frequency and Fermi velocity", "method": {"name": "r²SCAN", "program": "The DFT code and BoltzTraP2 26.3.1", "known_error": "In our tests on 28 metals, its plasma frequencies missed the measured ones by 13% in the median and were mostly too high, most of all in the magnets Fe and FeSn, at 1.7 and 2.6 times the measured."}, "notes": ["BoltzTraP2 interpolated the bands from 645 irreducible k-points. The sums over the Fermi surface are at 300 K, without spin–orbit coupling. The plasma frequency is Drude's, unscreened. All electrons are taken to have one mean free path λ, which isn't calculated. Correlations that make electrons heavier are left out."], "values": {"plasma_frequency_eV": 4.93, "rms_fermi_velocity_1e5_m_per_s": 7.69, "resistivity_times_mean_free_path_1e-16_ohm_m2": 16.5, "lowest_plasma_frequency_eV": 4.46, "highest_plasma_frequency_eV": 5.51, "resistivity_times_mean_free_path_along_best_axis_1e-16_ohm_m2": 13.2, "resistivity_times_mean_free_path_along_worst_axis_1e-16_ohm_m2": 20.1}, "structure": {"cell": {"a": 3.912, "b": 6.953, "c": 9.653}, "sites": [["Ca", "2a", 0, 0, 0], ["Ni", "4j", 0.5, 0, 0.2644], ["Ga", "2d", 0.5, 0, 0.5], ["Ga", "8l", 0, 0.1944, 0.3441]], "relaxed_in": "r²SCAN", "starting_structure": "a calculated one from the Alexandria database"}, "ground_state": {"method": "r²SCAN", "program": "dft", "energy_above_hull_meV_per_atom": 43, "magnetic_order": "none"}, "notes_on_the_results": {"notes": ["The plasma frequency is 5.51 eV along a, 4.75 along c and 4.46 along b, with a root mean square of 4.93. On their own k-mesh, these sums have 0.26 states per eV and atom at the Fermi level.", "The resistivity times λ is 13.2 × 10⁻¹⁶ Ω m² along a, 17.6 along c and 20.1 along b, with a harmonic mean of 16.5."]}, "run_times": {"this_property": ["r²SCAN single point with band energies (8 atoms, 320 k-points, bands at 98 k-points): 19 s on 4 vCPUs (AMD EPYC).", "r²SCAN single point with band energies, 4 runs (8 atoms, 320 k-points): from 10 s to 14 s (both of those: bands at 320 k-points) on 16 vCPUs (AMD EPYC), summing to 50 s.", "BoltzTraP2, band interpolation and Boltzmann transport, 3 runs (8 atoms, 5 bands): from 8 s (645 irreducible k-points) to 13 s (98 irreducible k-points) on 4 vCPUs (AMD EPYC), summing to 33 s.", "Together these used 17 vCPU-minutes."]}}